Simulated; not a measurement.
{"formula": "RuZn3", "space_group": "Pm-3m", "property": "optical response and colour of a metal", "method": {"name": "r²SCAN", "program": "dft", "known_error": "In our tests on 21 metals, its reflectance near 633 nm missed the measured one by 4 percentage points in the median, but by 19 to 28 in copper, TiN and AuAl₂, and in an earlier test by 38 in VN."}, "notes": ["The spectrum is that of independent particles, without local fields or spin–orbit coupling. The free electrons' damping isn't calculated, but taken as 0.1 eV. The transitions between bands are smeared by 0.1 eV, and their lifetimes, which would smooth peaks and dips, are left out.", "A reflectance is a flat surface's at normal incidence, and the colour is that of its mirror reflection in daylight. They and ε are means over polarisations. The film is free-standing and has that mean ε, and the sunlight is AM1.5G. The sphere is far smaller than the wavelength, and a value for a range is a mean over photon energy. The dip is the lowest clear local minimum from 390 to 750 nm, and its place is only rough.", "The lowest plasmon is taken as the first energy at which ε₁ rises through zero with an ε₂ under 2, or under 5 if that zero is sharp. The strongest peak of energy loss can lie far higher. Over 8 eV ε₁ often grazes zero, so the plasmon can be many eV wide, and another zero could have counted. Its energy hasn't been tested against measurement."], "values": {"unscreened_plasma_energy_of_free_electrons_eV": 4.86, "lowest_plasmon_eV": 15.28, "interband_onset_eV": null, "reflectance_percent": {"450 nm": 41, "550 nm": 36, "633 nm": 33, "650 nm": 33}, "permittivity_at_633_nm": {"ε1": 3.4, "ε2": 8.1}, "dip_in_reflectance": {"wavelength_nm": 630, "reflectance_percent": 33}, "interband_ε2": {"0.5 eV": 39, "0.75 eV": 36, "1 eV": 24, "1.25 eV": 16, "1.5 eV": 9.6, "2 eV": 8.0, "3 eV": 9.5, "5 eV": 6.6}, "colour_CIELAB": {"L*": 66, "a*": -2, "b*": -6, "C*": 6}, "sunlight_absorbed_by_an_opaque_piece_percent": 48, "daylight_through_a_10_nm_film_percent": 41, "absorption_of_a_small_sphere_in_water_um2_per_um3": {"400 to 700 nm": 16, "700 to 1350 nm": 10}, "mean_interband_ε2_from_800_to_2500_nm": 24}, "structure": {"cell": {"a": 3.766}, "sites": [["Ru", "1a", 0, 0, 0], ["Zn", "3c", 0, 0.5, 0.5]], "relaxed_in": "r²SCAN", "starting_structure": "a calculated one from the Open Quantum Materials Database"}, "ground_state": {"method": "r²SCAN", "program": "dft", "energy_above_hull_meV_per_atom": 0, "magnetic_order": "none"}, "notes_on_the_results": {"notes": ["The mean ε₁ first rises through zero at 1.77 eV, but with an ε₂ of 7.9 that is too damped to count as a plasmon. The lowest zero that is sharp, or has little loss, is the plasmon at 15.28 eV.", "Up to 8 eV, the mean ε₂ of the transitions between bands has local peaks of 13 at 2.6 eV, 26 at 4.4 eV and 15 at 5.8 eV. It is already over 1 at 0.3 eV, the lowest energy that is looked at, so no onset is given. A clear window, in which it stays under 1 just above the plasmon, is looked for only where the plasmon lies under 5 eV.", "Between 0.5 and 5 eV, a small sphere of it in water absorbs with its most prominent peak at 1.70 eV, where its cross-section for each volume is 21 μm² per μm³ and ε is −1.6 + 8.3i. By 5 eV that cross-section has risen further, to 81. The sphere's plasmon needs ε₁ near −3.5 and a small ε₂."]}, "run_times": {"this_property": ["r²SCAN single point with independent-particle optics (4 atoms, 1,024 k-points, 51 bands, k·p interpolation between the k-points): 13 s on 4 vCPUs (AMD EPYC)."]}}